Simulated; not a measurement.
{"step": "CH3CH* → CH3* + CH*", "face": "ε-TaN(10-11)", "about": "Part of a network of reactions for the thermal atomic layer deposition of TaN on itself. The slab was cut from the crystal at rev-vdW-DF2's lattice (a = 5.210, c = 2.913 Å), and is 9.2 Å thick, with its lowest 58% of atoms held and N outermost. In rev-vdW-DF2 it had the lowest surface energy of 12 endings with the film's own formula, of 4 low-index faces that aren't polar, each in its smallest cell. In rev-vdW-DF2's tests of this slab with Cl, CO and an adatom, a finer k-mesh than the energies' moved an energy of adsorption by up to 0.02 eV (0.7%), a wider cell (where the site was the same) by 0.006 eV (0.3%), and more held layers by 0.03 eV (1.1%), where the percentages are of those energies' mean size. Vibrations are taken on a rigid slab, so by the reduced mass the stretch of a bond to one of its N, other than H's, can be a quarter or more too low. The film is taken to be this form of the crystal, though it may grow in another, or be amorphous.", "method": "Plane-wave PAW DFT in our DFT code. rev-vdW-DF2 made the structures and vibrations, from starts that learned potentials proposed, and r²SCAN+rVV10, optB88-vdW and RPBE are single points on those structures. optB88-vdW is close kin to rev-vdW-DF2, so their agreement shows little, and RPBE has no dispersion, so it binds large fragments too weakly. A star marks what is adsorbed. Each fragment is alone in its cell on a clean face, where a film that grows is crowded and rough. Energies are electronic, with no zero-point energy unless they say so. The slab is Ta48N48, with its lowest 56 atoms held, in a cell of 1.12 nm² by 25 Å, with a dipole correction. Its k-mesh is 2×2 shifted for structures and 3×3 shifted for energies, which are extrapolated from a Gaussian smearing of 0.2 eV. Each energy had a search for lower electronic states. rev-vdW-DF2's also tested for a magnet, and the other methods have spin only where it found one. Wavenumbers are with the slab held still, so by the reduced mass the stretch of a bond to one of its atoms is too low, by up to about half where that atom is much the lighter. Reactants and products are each at their lowest found, and apart, from runs that aren't among those timed here. Atoms count as bonded within 1.22 times the sum of their covalent radii plus 0.1 Å, and hollows of different stacking aren't told apart.", "search": "The learned potential PET-MAD began 18 scans and 40 guesses with the bonds half made, and refined the lowest, which it also tried at 24 other places. Another learned potential climbed from 32 copies of the lowest tops. DFT tried 1 of the lowest paths, and a lower one may exist. Moves between sites and conformers are taken to be faster than the step. One calculator jumped between all these structures, which is the likely cause of any warning on its trajectory's energy.", "known_errors": ["Against 15 barriers of small molecules on Ru, Rh, Ir and NiAl, derived from measurements (three are those of functionals that match molecular beams, one of them RPBE), the mean absolute error was 0.41 eV (46% of the mean size) in rev-vdW-DF2, 0.50 (55%) in r²SCAN+rVV10, 0.35 (39%) in optB88-vdW and 0.16 (18%) in RPBE. On average rev-vdW-DF2 put the 7 from the gas 0.56 eV (77%) too low, the 5 splittings on the surface 0.29 eV (31%) too low and the 3 recombinations 0.28 eV (22%) too high. In rev-vdW-DF2, 29 differences between them of over 0.2 eV (0.87 on average) were 58% off, and 86% had the right sign. So rev-vdW-DF2 missed our pass mark (0.2 eV and 25%, with differences under 50% off and 85% right in sign). RPBE met it. Trends between faces are barely tested. No measured case had a halogen, a precursor or a large ligand, or was on Mo or a silicide.", "A random 162 steps were searched again on PET-MAD alone, about three times as hard and from another seed. In rev-vdW-DF2 its top was over 0.1 eV lower (about 14% of a typical barrier) in 24, and that much higher in 11. Only 10 of the lower ones were converged saddles that lead to the products, and those were at most 0.5 eV lower.", "As a test of the program alone, VASP made r²SCAN+rVV10 single points on the same structures for 1099 steps of smaller fragments without spin. Its barriers differed from our DFT code's by a mean 0.004 eV (0.6% of their mean size), and by at most 0.03."], "outcome": "The top is a saddle that was converged on DFT's forces, with a negative curvature along its mode. DFT relaxations from its two sides gave the structures before and after it. Those could stop at 0.05 eV/Å, so either may be a shelf and no true minimum.", "top_above_the_reactants_eV": {"rev-vdW-DF2": 0.6, "r²SCAN+rVV10": 0.64, "optB88-vdW": 0.58, "RPBE": 0.59, "range": "0.06 eV, 10% of their mean size (0.06 eV without RPBE)"}, "reaction_energy_eV": {"rev-vdW-DF2": -0.61, "r²SCAN+rVV10": -0.76, "optB88-vdW": -0.71, "RPBE": -0.72, "range": "0.15 eV, 21% of their mean size (0.15 eV without RPBE)", "signs": "agree"}, "rates": {"about": "By transition-state theory, at kT/h over the highest in free energy of the top and the two sides, with no tunnelling, diffusion or count of equivalent paths. Where two fragments meet, a constant is per site, and is to be multiplied by both coverages. The adsorbate's atoms vibrate harmonically on a rigid slab, with imaginary modes and those under 50 cm⁻¹ raised to that, which understates the entropy of what is loosely bound.", "°C": [200, 300, 400], "forward": {"rev-vdW-DF2_zero_point_change_to_the_top_eV": -0.07, "rev-vdW-DF2_prefactor_over_the_top_at_300_°C_per_s": "8.2e+12", "log10_rate_constant_per_s": {"rev-vdW-DF2": [7.2, 8.2, 9.0], "r²SCAN+rVV10": [6.8, 7.9, 8.7], "optB88-vdW": [7.4, 8.4, 9.1], "RPBE": [7.3, 8.3, 9.1], "range": [0.6, 0.5, 0.4], "range_without_RPBE": [0.6, 0.5, 0.4]}}, "backward": {"rev-vdW-DF2_zero_point_change_to_the_top_eV": 0.04, "rev-vdW-DF2_prefactor_over_the_top_at_300_°C_per_s": "2.4e+12", "log10_rate_constant_per_s": {"rev-vdW-DF2": [-0.9, 1.4, 3.0], "r²SCAN+rVV10": [-2.9, -0.2, 1.6], "optB88-vdW": [-1.8, 0.7, 2.4], "RPBE": [-2.0, 0.5, 2.3], "range": [2.0, 1.6, 1.4], "range_without_RPBE": [2.0, 1.6, 1.4]}}}, "in_rev-vdW-DF2": {"apart": {"CH3CH*": "C to 3 Ta; C to 1 Ta; H to 1 Ta", "CH3*": "C to 1 Ta", "CH*": "C to 3 Ta"}, "along_the_path": {"before": {"eV_against_the_top_on_the_structures_mesh": -0.62, "parting_C1–C3_Å": 1.54, "bonded": "C to 3 Ta; C to 1 Ta; H to 1 Ta"}, "top": {"eV_against_the_top_on_the_structures_mesh": 0.0, "parting_C1–C3_Å": 2.04, "bonded": "C to 3 Ta; C to 1 Ta"}, "after": {"eV_against_the_top_on_the_structures_mesh": -0.77, "parting_C1–C3_Å": 2.85, "bonded": "C to 3 Ta; C to 1 Ta"}}, "at_the_top": {"bonds_to_the_slab_Å": {"C1–Ta(s)": [2.14, 2.32, 2.47], "C3–Ta(s)": [2.31]}, "own_bonds_Å": {"C1–H2": 1.1, "C3–H4": 1.09, "C3–H5": 1.12, "C3–H6": 1.09}, "bader_charge_e": -1.07, "bader_charges_e": {"C1": -0.93, "H2": 0.05, "C3": -0.27, "H4": 0.04, "H5": 0.0, "H6": 0.04}, "work_function_eV": {"clean": 4.28, "with_it": 4.11}, "d_band_centre_of_the_bonded_atoms_when_clean_eV": 0.94, "largest_move_of_a_slab_atom_Å": 0.19, "wavenumbers_cm-1": "510i 119 207 240 349 376 569 677 707 783 994 1174 1342 1402 2721 3011 3028 3101", "structure_Å": "C1 0.00 0.00 0.58; H2 0.20 -0.60 1.47; C3 -0.15 1.62 1.80; H4 -1.08 1.27 2.25; H5 -0.29 2.72 1.60; H6 0.72 1.51 2.45; Ta(s) 1.57 -0.70 -1.20; Ta(s) -1.76 -0.66 -0.78; Ta(s) 0.25 1.85 -0.46"}}, "run_times": ["a search for a fragment's poses with the learned potential PET-MAD (102 atoms): 178 s on 16 vCPUs (AMD EPYC).", "a search for a step's saddles with the learned potential PET-MAD (102 atoms): 1,703 s on 16 vCPUs (Intel Xeon).", "rev-vdW-DF2 search for a saddle and its ends in our DFT code, with the learned potential PET-MAD choosing the steps (102 atoms): 683 s on 16 vCPUs (Intel Xeon).", "rev-vdW-DF2 relaxation of a slab in our DFT code (96 atoms): 72 s on 16 vCPUs (AMD EPYC).", "rev-vdW-DF2 single point on a slab in our DFT code, with a search for lower electronic states, 3 runs (96 to 102 atoms): 51 to 1,028 s each on 16 vCPUs (AMD EPYC, Intel Xeon).", "r²SCAN+rVV10 single point on a slab in our DFT code, with a search for lower electronic states, 2 runs (96 to 102 atoms): 345 to 514 s each on 16 vCPUs (Intel Xeon).", "optB88-vdW single point on a slab in our DFT code, with a search for lower electronic states, 2 runs (96 to 102 atoms): 78 to 249 s each on 16 vCPUs (AMD EPYC, Intel Xeon).", "RPBE single point on a slab in our DFT code, with a search for lower electronic states, 2 runs (96 to 102 atoms): 153 to 344 s each on 16 vCPUs (Intel Xeon).", "searches for saddles and their ends with a learned potential, and not DFT (102 atoms): 22 s on one shared H100.", "rev-vdW-DF2 force constants of an adsorbate by finite differences in our DFT code (102 atoms): 902 s on 16 vCPUs (AMD EPYC)."]}